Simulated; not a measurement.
{"formula": "C26H28O2S4", "space_group": "P-1", "property": "relaxed structure and formation energy", "method": {"name": "r²SCAN+rVV10", "program": "dft", "known_error": "On molecular and organic crystals with hydrogen in our tests, none with a Hubbard U, it put 14 formation energies 0.1 eV per atom below their measured enthalpies, and made volumes 5% too small, on average. Its competing phases and elements may have used any of our builds. Put on one zero, their energies agreed within 0.13 meV per atom in nine of ten, but about one magnetic run in fifty ended in another state."}, "notes": ["The hull is built from a list of measured and predicted phases of these elements, in the same method. Most of those were relaxed by a learned potential and then loosely by DFT, which in a few left the potential's cell as it was.", "The formation energy leaves out zero-point energy, which matters with so much hydrogen.", "The cohesive energy is relative to free atoms, and not to free molecules.", "An organic compound can lie far above the hull and still keep, since its bonds change only over high barriers.", "The groups are judged by their atoms' distances, and leave out bonds to metals.", "A label such as C1 counts that element's sites, in the structure's order.", "The formation energy is relative to graphite, H₂ molecules, O₂ molecules and orthorhombic S₈.", "Our list of phases has no other structure of this formula, so none was compared."], "caution": "Some of these results are doubtful; see the notes after them.", "values": {"formation_energy_eV_per_atom": -0.099, "energy_above_hull_meV_per_atom": 137, "cohesive_energy_eV_per_atom": 4.83, "band_gap_eV": 0.56, "gap_is_direct": true, "least_direct_gap_eV": 0.56, "density_g_per_cm3": 1.49, "volume_Å3_per_atom": 9.32, "magnetic_order": "none", "covalent_groups_of_non_metals_per_formula_unit": {"C26H28O2S4": 1}, "dimensions_of_bonding": 0, "is_polar": false, "nearest_neighbours_Å": {"C–H": 1.08, "C–O": 1.21, "C–C": 1.38, "C–S": 1.72}, "neighbours": {"C1, C2, C6 and C9": "2 H at 1.09 to 1.10 Å (106 to 107° apart) and 2 C at 1.49 to 1.53 Å (C–C–C 112 to 115°)", "C3": "1 O at 1.21 Å, 1 C at 1.48 Å (O–C–C 129°) and 1 S at 1.80 Å", "C4, C11 and C13": "2 C at 1.38 to 1.49 Å (128° apart) and 1 S at 1.72 to 1.75 Å", "C5": "3 H at 1.09 Å and 1 C at 1.52 Å", "C7, C8 and C10": "1 H at 1.08 Å and 2 C at 1.38 to 1.41 Å (C–C–C 113 to 115°)", "C12": "3 C (1 at 1.40, 1 at 1.41 and 1 at 1.48 Å)", "H1, H2, H3, H4, H5, H6, H7, H8, H9, H10, H11, H12, H13 and H14": "1 C at 1.08 to 1.10 Å", "O": "1 C at 1.21 Å", "S1 and S2": "2 C at 1.72 to 1.80 Å (92 to 93° apart)"}, "lowest_mixture_of_other_formulas": [{"formula": "CH4", "space_group": "I-43m", "share_of_atoms": 0.5, "formation_energy_eV_per_atom": -0.258, "structure_is_from": "the Materials Project"}, {"formula": "C", "share_of_atoms": 0.333}, {"formula": "H2O", "space_group": "R-3", "share_of_atoms": 0.1, "formation_energy_eV_per_atom": -1.067, "structure_is_from": "the Materials Project"}, {"formula": "S", "share_of_atoms": 0.067}], "energy_above_that_mixture_meV_per_atom": 137}, "structure": {"cell": {"a": 5.631, "b": 8.972, "c": 11.439, "alpha": 79.24, "beta": 80.31, "gamma": 86.6}, "sites": [["C", "2i", 0.028, 0.2135, 0.3748], ["C", "2i", 0.163, 0.7006, 0.5499], ["C", "2i", 0.2148, 0.1239, 0.04], ["C", "2i", 0.2212, 0.3086, 0.296], ["C", "2i", 0.2507, 0.1708, 0.6708], ["C", "2i", 0.3495, 0.8055, 0.4684], ["C", "2i", 0.4125, 0.8018, 0.0869], ["C", "2i", 0.4183, 0.6177, 0.8276], ["C", "2i", 0.4298, 0.2785, 0.5872], ["C", "2i", 0.4475, 0.2629, 0.2453], ["C", "2i", 0.4584, 0.5216, 0.1649], ["C", "2i", 0.4598, 0.0755, 0.9871], ["C", "2i", 0.4611, 0.3352, 0.9008], ["H", "2i", 0.0599, 0.8438, 0.6828], ["H", "2i", 0.0772, 0.6381, 0.4954], ["H", "2i", 0.1139, 0.1229, 0.4333], ["H", "2i", 0.0892, 0.2306, 0.7075], ["H", "2i", 0.193, 0.0874, 0.6237], ["H", "2i", 0.2548, 0.6158, 0.6104], ["H", "2i", 0.2281, 0.814, 0.1301], ["H", "2i", 0.2367, 0.631, 0.8743], ["H", "2i", 0.2658, 0.8764, 0.3962], ["H", "2i", 0.3292, 0.1084, 0.7473], ["H", "2i", 0.3442, 0.3459, 0.5144], ["H", "2i", 0.4082, 0.8835, 0.5206], ["H", "2i", 0.4875, 0.8541, 0.7392], ["H", "2i", 0.4866, 0.3601, 0.6365], ["O", "2i", 0.0631, 0.0513, 0.1125], ["S", "2i", 0.1738, 0.5003, 0.2515], ["S", "2i", 0.166, 0.3213, 0.9793]], "relaxed_in": "r²SCAN+rVV10", "before_relaxation": {"source": "a measured one from the Crystallography Open Database", "space_group": "P-1", "cell": {"a": 5.72, "b": 9.021, "c": 11.863, "alpha": 79.85, "beta": 78.78, "gamma": 87.14}, "sites": [["C", "2i", 0.0286, 0.2193, 0.369], ["C", "2i", 0.1631, 0.6973, 0.5547], ["C", "2i", 0.2165, 0.1231, 0.039], ["C", "2i", 0.2217, 0.3157, 0.291], ["C", "2i", 0.2629, 0.1708, 0.6699], ["C", "2i", 0.3464, 0.8039, 0.4745], ["C", "2i", 0.4093, 0.8034, 0.086], ["C", "2i", 0.4218, 0.6087, 0.83], ["C", "2i", 0.4395, 0.2773, 0.5874], ["C", "2i", 0.4453, 0.2733, 0.2421], ["C", "2i", 0.455, 0.5272, 0.1624], ["C", "2i", 0.4617, 0.0748, 0.987], ["C", "2i", 0.4676, 0.3303, 0.903], ["H", "2i", 0.0505, 0.8323, 0.6801], ["H", "2i", 0.0856, 0.6426, 0.5069], ["H", "2i", 0.1033, 0.1407, 0.4207], ["H", "2i", 0.131, 0.2288, 0.7082], ["H", "2i", 0.2008, 0.1042, 0.6261], ["H", "2i", 0.2453, 0.6221, 0.6056], ["H", "2i", 0.2489, 0.8139, 0.1244], ["H", "2i", 0.2628, 0.6207, 0.8697], ["H", "2i", 0.2685, 0.868, 0.4153], ["H", "2i", 0.3424, 0.1102, 0.729], ["H", "2i", 0.3578, 0.3385, 0.5283], ["H", "2i", 0.4032, 0.8708, 0.521], ["H", "2i", 0.495, 0.8271, 0.7443], ["H", "2i", 0.4965, 0.3469, 0.6317], ["O", "2i", 0.0639, 0.0516, 0.11], ["S", "2i", 0.1707, 0.5044, 0.247], ["S", "2i", 0.1716, 0.317, 0.9812]]}}, "measured": ["Measured at 173 K: a = 5.720 Å, b = 9.021 Å, c = 11.863 Å, α = 79.85°, β = 78.78° and γ = 87.14° (Evans and White, Organic & biomolecular chemistry, 2013; COD 7152949). The relaxed volume is 5.3% smaller. In the measured cell, the relaxed fractional coordinates put every atom but H within 0.10 Å of its measured place, and every H within 0.25 Å. A measured place of H is often rough, above all where it was found with X-rays, which hardly see H and put it too near the atom that it is bonded to."], "notes_on_the_results": {"notes": ["DFT reaches this structure both by itself and after a learned potential has taken the relaxation's first steps. No distortion of lower symmetry was looked for, except any that an order of spins or orbitals brings, so the crystal may be unstable against one.", "With a gap as narrow as this crystal's, r²SCAN+rVV10 can put the wrong valley lowest, as it does in Ge.", "Its volume ends 5% smaller than in the measured structure from which it began. The calculation leaves out thermal and zero-point expansion.", "The strongest bonds, judged by their lengths, form separate C₂₆H₂₈O₂S₄ groups, and the shortest contact between those is H–H at 2.26 Å. Between atoms other than H it is O–O at 3.09 Å.", "No moments survive from a start with parallel spins.", "The band gap is direct, at the zone-boundary point k = (0.5, 0.5, 0.5). Here k is in the reciprocal axes of the conventional cell.", "In our tests on crystals of molecules, so narrow a gap in r²SCAN+rVV10 was typically 25 to 40% narrower than HSE06's, which may itself be too narrow."]}, "run_times": {"relaxation_and_ground_state": ["The learned potential PET-MAD, first guess at the structure, which DFT may not use (60 atoms): 38 s on 4 vCPUs (AMD EPYC).", "r²SCAN+rVV10 single point, 2 runs (60 atoms, 16 k-points, spin-polarised): 8 to 10 s each on 16 vCPUs (AMD EPYC).", "r²SCAN+rVV10 relaxation, 5 runs (60 atoms): from 11 s (16 k-points, 10 steps) to 55 s (36 k-points, 14 steps) on 16 vCPUs, summing to 2.2 min.", "r²SCAN+rVV10 single point with band energies, 2 runs (60 atoms, 54 k-points): 8 s (bands at 7 k-points) and 22 s (bands at 153 k-points) on 16 vCPUs (AMD EPYC).", "Together these used 50 vCPU-minutes."]}}